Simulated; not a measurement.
{"formula": "AmAgZnP2", "space_group": "P3m1", "property": "optical response and colour of a metal", "method": {"name": "r²SCAN", "program": "dft", "known_error": "In our tests on 21 metals, its reflectance near 633 nm missed the measured one by 4 percentage points in the median, but by 19 to 28 in copper, TiN and AuAl₂, and in an earlier test by 38 in VN."}, "notes": ["The spectrum is that of independent particles, without local fields or spin–orbit coupling. The free electrons' damping isn't calculated, but taken as 0.1 eV. The transitions between bands are smeared by 0.1 eV, and their lifetimes, which would smooth peaks and dips, are left out.", "A reflectance is a flat surface's at normal incidence, and the colour is that of its mirror reflection in daylight. They and ε are means over polarisations. The film is free-standing and has that mean ε, and the sunlight is AM1.5G. The sphere is far smaller than the wavelength, and a value for a range is a mean over photon energy.", "r²SCAN puts the filled d bands of Ag too high, so any transitions from them begin too low, in a true metal by some tenths of an eV. These are the figures of the magnetic order that is given, and can change much with that order. The plasma energy and colour can be far off if the moments are false. Correlation, which makes the electrons of a narrow f band heavier, is left out, so the real plasma energies are probably lower. r²SCAN misplaces the f levels of Am, so the transitions from or to them are unreliable.", "The lowest plasmon is taken as the first energy at which ε₁ rises through zero with an ε₂ under 2, or under 5 if that zero is sharp. The strongest peak of energy loss can lie far higher. Over 8 eV ε₁ often grazes zero, so the plasmon can be many eV wide, and another zero could have counted. Its energy hasn't been tested against measurement.", "The remaining notes are on the crystal's structure and ground state.", "Nearly all the compounds of Am from which the hull is built are copies of like elements' compounds, so a missing competing phase is likelier than usual.", "A partly filled 5f shell has several states in r²SCAN, and a calculation can end in one that is up to 0.1 eV per atom above the lowest, with another gap and another ranking of the magnetic orders. In our tests, r²SCAN's volumes for metals with moments on americium ran from 4 to 15% too large. In our tests against measurement, r²SCAN bound trivalent americium too weakly, by about 0.8 eV for each Am atom, and tetravalent by 0.4. So it can make americium divalent where it really isn't.", "The ground state's moments on americium are the spins alone, without the orbital moments that spin–orbit coupling brings. In trivalent americium, the usual kind, the orbital moment cancels the spin, so americium may really have no moment.", "DFT can miss strong correlation in the 5f bands of americium, so the real states at the Fermi level may be quite different.", "r²SCAN can give a metal moments that are too large, or that the real one lacks, and can choose the wrong order."], "caution": "The crystal's structure or ground state is in some doubt; see the notes after the results.", "structure": {"cell": {"a": 4.109, "c": 6.743}, "sites": [["Am", "1a", 0, 0, 0], ["Ag", "1b", "1/3", "2/3", 0.3626], ["Zn", "1c", "2/3", "1/3", 0.6183], ["P", "1b", "1/3", "2/3", 0.7456], ["P", "1c", "2/3", "1/3", 0.2377]], "relaxed_in": "r²SCAN", "starting_structure": "a guess, made by putting other elements into another crystal's structure, with its cell estimated from like compounds, by learned potentials and a fit to DFT's volumes"}, "values": {"unscreened_plasma_energy_of_free_electrons_eV": 3.01, "least_unscreened_plasma_energy_over_polarisations_eV": 2.68, "polarisation_of_plasmon_and_onset": "across c", "lowest_plasmon_eV": 15.09, "interband_onset_eV": null, "reflectance_percent": {"450 nm": 35, "550 nm": 35, "633 nm": 31, "650 nm": 31}, "permittivity_at_633_nm": {"ε1": 8.5, "ε2": 6.6}, "interband_ε2": {"0.5 eV": 15, "0.75 eV": 8.0, "1 eV": 3.8, "1.25 eV": 6.5, "1.5 eV": 7.7, "2 eV": 6.4, "3 eV": 9.7, "5 eV": 10}, "colour_CIELAB": {"L*": 65, "a*": -4, "b*": -2, "C*": 4}, "sunlight_absorbed_by_an_opaque_piece_percent": 63, "daylight_through_a_10_nm_film_percent": 44, "width_of_hyperbolic_range_eV": 0.0, "absorption_of_a_small_sphere_in_water_um2_per_um3": {"400 to 700 nm": 9.6, "700 to 1350 nm": 7.8}, "mean_interband_ε2_from_800_to_2500_nm": 7.2}, "ground_state": {"method": "r²SCAN", "program": "dft", "energy_above_hull_meV_per_atom": 28, "magnetic_order": "ferromagnetic", "kind_of_order_is_decided_in_this_method": false}, "notes_on_the_results": {"notes": ["The free electrons' plasma energy is 3.01 eV (3.2 across c and 2.7 along c). The plasmon is given for light polarised across c, where the crystal conducts best. That polarisation's ε₁ first rises through zero at 1.04 eV, but with an ε₂ of 5.2 that is too damped to count as a plasmon. The lowest zero that is sharp, or has little loss, is the plasmon at 15.09 eV.", "Up to 8 eV, the mean ε₂ of the transitions between bands has a local peak of 14 at 3.8 eV. For light polarised across c, the ε₂ of the transitions between bands is already over 1 at 0.3 eV, the lowest energy that is looked at, so no onset is given. A clear window, in which it stays under 1 just above the plasmon, is looked for only where the plasmon lies under 5 eV.", "Between 0.5 and 5 eV, a small sphere of it in water absorbs with its most prominent peak at 0.98 eV, where its cross-section for each volume is 13 μm² per μm³ and ε is −2.5 + 6.0i for the polarisation that absorbs most. By 5 eV that cross-section has risen further, to 43. The sphere's plasmon needs ε₁ near −3.5 and a small ε₂.", "From 5.21 eV to 5.64 eV, ε₁ is negative for one polarisation and positive for another, and that is the widest of several such stretches. But to count as hyperbolic it has to be larger in size than ε₂ in both, and no such range is 0.05 eV wide. Within that stretch it comes nearest at 5.45 eV, where ε is −1.0 + 9.4i across c and 1.3 + 11i along c.", "The remaining notes are on the crystal's structure and ground state.", "The magnetic order is undecided, since the lowest states are too close to rank with confidence."]}, "run_times": {"this_property": ["r²SCAN single point with independent-particle optics (5 atoms, 1,176 k-points, 41 empty bands, k·p interpolation between the k-points, spin-polarised): 26 min on 4 vCPUs (Intel Xeon)."]}}